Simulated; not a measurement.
{"formula": "NiIrZnSn", "space_group": "F-43m", "property": "magnetic moments under pressure", "method": {"name": "r²SCAN, from cells of slightly less and more volume with the shape and atoms relaxed, at 0 K", "program": "dft", "known_error": "In our tests of r²SCAN on three strongly magnetic metals, the net moment's fall with pressure was within 12% of the measured one in two of them, but three times too small in YFe₂, and in 29 crystals whose d ln m/d ln V was 1 or more, another meta-GGA found no magnetic order in half, and typically differed by a factor of two in the rest."}, "notes": ["The values leave out spin–orbit coupling."], "caution": "Some of these results are doubtful; see the notes after them.", "values": {"log_moment_slope_with_log_volume": null, "hydrostatic_bulk_modulus_GPa": 184}, "structure": {"cell": {"a": 6.155}, "sites": [["Ni", "4a", 0, 0, 0], ["Ir", "4b", 0.5, 0.5, 0.5], ["Zn", "4c", 0.25, 0.25, 0.25], ["Sn", "4d", 0.75, 0.75, 0.75]], "relaxed_in": "r²SCAN", "starting_structure": "a calculated one from the Alexandria database"}, "ground_state": {"method": "r²SCAN", "program": "dft", "energy_above_hull_meV_per_atom": 119, "magnetic_order": "ferromagnetic", "kind_of_order_is_decided_in_this_method": false}, "notes_on_the_results": {"notes": ["With 2% less and more volume (steps of 0.02 in ln V), and the shape and atoms relaxed, in the same magnetic order, the pressure changes by +3.86 and −3.50 GPa, which is a bulk modulus of 184 GPa.", "The moments are too weak for a slope, at 0.046 μB per atom. From the squeezed cell to the stretched one, the integral of the spin density's size is 0.032, 0.046 and 0.060 μB per atom.", "In this method a strain lowers the structure's energy, so it is mechanically unstable, and these results are for it with its symmetry kept.", "The remaining notes are on the crystal's structure and ground state.", "The magnetic order is undecided, since the lowest states are too close to rank with confidence. DFT often gives a metal weak moments that the real one lacks, so this one's may not be real."]}, "run_times": {"this_property": ["r²SCAN relaxation in a fixed cell, 3 runs (4 atoms, 15×15×15 k-mesh, spin-polarised, 1 step): 4 to 15 s each on 16 vCPUs, summing to 32 s."]}}